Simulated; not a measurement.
{"series": "A molecule breaks one of a surface atom's bonds (the etchant: HF; the proton's relay: none; the surface: Si₀.₅Ge₀.₅(100)-(2×1), with one H on each dimer atom; the site: 1; the atom's end groups: H; the atom's bonds to the solid: 3; the kind of bond: one to the solid)", "what_changes": "the bond", "about": "These values are gathered from the members' own records, and the series may have further members that aren't given here. A pair of members is compared in the methods that have both. The methods disagree on it if two put it in opposite orders, each by more than any stated margin, and it's otherwise too close to tell if one is within that margin. Signs are counted likewise. A percentage is null where the mean size is within the margin. Agreement between methods doesn't show that they're right.", "quantities": [{"quantity": "the barrier from the lowest earlier minimum on the surface to the saddle, in eV", "methods_and_checks": ["Plane-wave PAW DFT on slabs in the DFT code, with no zero-point terms. A learned potential proposed the structures, r²SCAN+rVV10 converged them, and any other method is a single point on those. Where 17 saddles from the same search were set against experiments, mostly for small molecules on silicon and metals, r²SCAN+rVV10's energy from the gas was off by 0.38 eV on average (70% of their mean size), and too low in 16. Against seven measured activation energies of eliminations from silanes, halodisilanes and germanes in the gas, r²SCAN+rVV10 with zero-point terms was off by 0.18 eV on average (8%), and missed our mark on the changes between like reactions (0.28 eV off, or about 100% of their mean size). On those molecules ωB97M-V (7%) and CCSD(T) (5%) met our marks. The highest step of one atom's removal didn't predict the measured activation energies of eight whole etches of Si and SiO₂, and missed our mark. Three of those, all by halogens or their atoms, had a stage for which no path to a stable product was found, and the other five were off by 0.8 eV on average (about 80%). RPBE has no dispersion term, so can put a state that dispersion binds, as it does a large adsorbed molecule, far too high. The methods' agreement is therefore also counted without it."], "members": [{"member": "to *Ge (a back bond)", "note": "Its own record lists a doubt.", "r²SCAN+rVV10": 1.7, "HSE06-D3(BJ)": 1.85, "rev-vdW-DF2": 1.56, "RPBE": 1.63, "ωB97M-V": 1.92}, {"member": "to *SiH (a dimer bond)", "note": "Its own record lists a doubt.", "r²SCAN+rVV10": 1.59, "HSE06-D3(BJ)": 1.62, "rev-vdW-DF2": 1.41, "RPBE": 1.45, "ωB97M-V": 1.79}], "agreement": {"margin": 0.03, "all methods but RPBE": {"on_each_member's_sign": {"agree": 2, "disagree": 0}, "on_each_pair's_order": {"agree": 1, "disagree": 0}}, "all methods": {"on_each_member's_sign": {"agree": 2, "disagree": 0}, "on_each_pair's_order": {"agree": 1, "disagree": 0}}, "HSE06-D3(BJ) against r²SCAN+rVV10": {"on_each_member's_sign": {"agree": 2, "disagree": 0}, "on_each_pair's_order": {"agree": 1, "disagree": 0}, "mean_difference": 0.09, "mean_absolute_difference_as_percent_of_the_mean_size": 5.5, "mean_absolute_difference_in_changes_between_members_as_percent_of_their_mean_size": 109.1}, "rev-vdW-DF2 against r²SCAN+rVV10": {"on_each_member's_sign": {"agree": 2, "disagree": 0}, "on_each_pair's_order": {"agree": 1, "disagree": 0}, "mean_difference": -0.16, "mean_absolute_difference_as_percent_of_the_mean_size": 9.7, "mean_absolute_difference_in_changes_between_members_as_percent_of_their_mean_size": 36.4}, "ωB97M-V against r²SCAN+rVV10": {"on_each_member's_sign": {"agree": 2, "disagree": 0}, "on_each_pair's_order": {"agree": 1, "disagree": 0}, "mean_difference": 0.21, "mean_absolute_difference_as_percent_of_the_mean_size": 12.8, "mean_absolute_difference_in_changes_between_members_as_percent_of_their_mean_size": 18.2}, "RPBE against r²SCAN+rVV10": {"on_each_member's_sign": {"agree": 2, "disagree": 0}, "on_each_pair's_order": {"agree": 1, "disagree": 0}, "mean_difference": -0.105, "mean_absolute_difference_as_percent_of_the_mean_size": 6.4, "mean_absolute_difference_in_changes_between_members_as_percent_of_their_mean_size": 63.6}}}, {"quantity": "the largest rise on the whole way from the reactants to the products, any desorption included, in eV", "methods_and_checks": ["Plane-wave PAW DFT on slabs in the DFT code, with no zero-point terms. A learned potential proposed the structures, r²SCAN+rVV10 converged them, and any other method is a single point on those. Where 17 saddles from the same search were set against experiments, mostly for small molecules on silicon and metals, r²SCAN+rVV10's energy from the gas was off by 0.38 eV on average (70% of their mean size), and too low in 16. Against seven measured activation energies of eliminations from silanes, halodisilanes and germanes in the gas, r²SCAN+rVV10 with zero-point terms was off by 0.18 eV on average (8%), and missed our mark on the changes between like reactions (0.28 eV off, or about 100% of their mean size). On those molecules ωB97M-V (7%) and CCSD(T) (5%) met our marks. The highest step of one atom's removal didn't predict the measured activation energies of eight whole etches of Si and SiO₂, and missed our mark. Three of those, all by halogens or their atoms, had a stage for which no path to a stable product was found, and the other five were off by 0.8 eV on average (about 80%). RPBE has no dispersion term, so can put a state that dispersion binds, as it does a large adsorbed molecule, far too high. The methods' agreement is therefore also counted without it."], "members": [{"member": "to *Ge (a back bond)", "note": "Its own record lists a doubt.", "r²SCAN+rVV10": 1.7, "HSE06-D3(BJ)": 1.85, "rev-vdW-DF2": 1.56, "RPBE": 1.68, "ωB97M-V": 1.92}, {"member": "to *SiH (a dimer bond)", "note": "Its own record lists a doubt.", "r²SCAN+rVV10": 1.59, "HSE06-D3(BJ)": 1.62, "rev-vdW-DF2": 1.41, "RPBE": 1.49, "ωB97M-V": 1.79}], "agreement": {"margin": 0.03, "all methods but RPBE": {"on_each_member's_sign": {"agree": 2, "disagree": 0}, "on_each_pair's_order": {"agree": 1, "disagree": 0}}, "all methods": {"on_each_member's_sign": {"agree": 2, "disagree": 0}, "on_each_pair's_order": {"agree": 1, "disagree": 0}}, "HSE06-D3(BJ) against r²SCAN+rVV10": {"on_each_member's_sign": {"agree": 2, "disagree": 0}, "on_each_pair's_order": {"agree": 1, "disagree": 0}, "mean_difference": 0.09, "mean_absolute_difference_as_percent_of_the_mean_size": 5.5, "mean_absolute_difference_in_changes_between_members_as_percent_of_their_mean_size": 109.1}, "rev-vdW-DF2 against r²SCAN+rVV10": {"on_each_member's_sign": {"agree": 2, "disagree": 0}, "on_each_pair's_order": {"agree": 1, "disagree": 0}, "mean_difference": -0.16, "mean_absolute_difference_as_percent_of_the_mean_size": 9.7, "mean_absolute_difference_in_changes_between_members_as_percent_of_their_mean_size": 36.4}, "ωB97M-V against r²SCAN+rVV10": {"on_each_member's_sign": {"agree": 2, "disagree": 0}, "on_each_pair's_order": {"agree": 1, "disagree": 0}, "mean_difference": 0.21, "mean_absolute_difference_as_percent_of_the_mean_size": 12.8, "mean_absolute_difference_in_changes_between_members_as_percent_of_their_mean_size": 18.2}, "RPBE against r²SCAN+rVV10": {"on_each_member's_sign": {"agree": 2, "disagree": 0}, "on_each_pair's_order": {"agree": 1, "disagree": 0}, "mean_difference": -0.06, "mean_absolute_difference_as_percent_of_the_mean_size": 3.6, "mean_absolute_difference_in_changes_between_members_as_percent_of_their_mean_size": 72.7}}}, {"quantity": "the saddle's energy from the gas, in eV", "methods_and_checks": ["Plane-wave PAW DFT on slabs in the DFT code, with no zero-point terms. A learned potential proposed the structures, r²SCAN+rVV10 converged them, and any other method is a single point on those. Where 17 saddles from the same search were set against experiments, mostly for small molecules on silicon and metals, r²SCAN+rVV10's energy from the gas was off by 0.38 eV on average (70% of their mean size), and too low in 16. Against seven measured activation energies of eliminations from silanes, halodisilanes and germanes in the gas, r²SCAN+rVV10 with zero-point terms was off by 0.18 eV on average (8%), and missed our mark on the changes between like reactions (0.28 eV off, or about 100% of their mean size). On those molecules ωB97M-V (7%) and CCSD(T) (5%) met our marks. The highest step of one atom's removal didn't predict the measured activation energies of eight whole etches of Si and SiO₂, and missed our mark. Three of those, all by halogens or their atoms, had a stage for which no path to a stable product was found, and the other five were off by 0.8 eV on average (about 80%). RPBE has no dispersion term, so can put a state that dispersion binds, as it does a large adsorbed molecule, far too high. The methods' agreement is therefore also counted without it."], "members": [{"member": "to *Ge (a back bond)", "note": "Its own record lists a doubt.", "r²SCAN+rVV10": 1.47, "HSE06-D3(BJ)": 1.66, "rev-vdW-DF2": 1.38, "RPBE": 1.68, "ωB97M-V": 1.71}, {"member": "to *SiH (a dimer bond)", "note": "Its own record lists a doubt.", "r²SCAN+rVV10": 1.35, "HSE06-D3(BJ)": 1.43, "rev-vdW-DF2": 1.22, "RPBE": 1.49, "ωB97M-V": 1.57}], "agreement": {"margin": 0.03, "all methods but RPBE": {"on_each_member's_sign": {"agree": 2, "disagree": 0}, "on_each_pair's_order": {"agree": 1, "disagree": 0}}, "all methods": {"on_each_member's_sign": {"agree": 2, "disagree": 0}, "on_each_pair's_order": {"agree": 1, "disagree": 0}}, "HSE06-D3(BJ) against r²SCAN+rVV10": {"on_each_member's_sign": {"agree": 2, "disagree": 0}, "on_each_pair's_order": {"agree": 1, "disagree": 0}, "mean_difference": 0.135, "mean_absolute_difference_as_percent_of_the_mean_size": 9.6, "mean_absolute_difference_in_changes_between_members_as_percent_of_their_mean_size": 91.7}, "rev-vdW-DF2 against r²SCAN+rVV10": {"on_each_member's_sign": {"agree": 2, "disagree": 0}, "on_each_pair's_order": {"agree": 1, "disagree": 0}, "mean_difference": -0.11, "mean_absolute_difference_as_percent_of_the_mean_size": 7.8, "mean_absolute_difference_in_changes_between_members_as_percent_of_their_mean_size": 33.3}, "ωB97M-V against r²SCAN+rVV10": {"on_each_member's_sign": {"agree": 2, "disagree": 0}, "on_each_pair's_order": {"agree": 1, "disagree": 0}, "mean_difference": 0.23, "mean_absolute_difference_as_percent_of_the_mean_size": 16.3, "mean_absolute_difference_in_changes_between_members_as_percent_of_their_mean_size": 16.7}, "RPBE against r²SCAN+rVV10": {"on_each_member's_sign": {"agree": 2, "disagree": 0}, "on_each_pair's_order": {"agree": 1, "disagree": 0}, "mean_difference": 0.175, "mean_absolute_difference_as_percent_of_the_mean_size": 12.4, "mean_absolute_difference_in_changes_between_members_as_percent_of_their_mean_size": 58.3}}}, {"quantity": "the adsorption energy, in eV", "methods_and_checks": ["Plane-wave PAW DFT on slabs in the DFT code, with no zero-point terms. A learned potential proposed the structures, r²SCAN+rVV10 converged them, and any other method is a single point on those. Where 17 saddles from the same search were set against experiments, mostly for small molecules on silicon and metals, r²SCAN+rVV10's energy from the gas was off by 0.38 eV on average (70% of their mean size), and too low in 16. Against seven measured activation energies of eliminations from silanes, halodisilanes and germanes in the gas, r²SCAN+rVV10 with zero-point terms was off by 0.18 eV on average (8%), and missed our mark on the changes between like reactions (0.28 eV off, or about 100% of their mean size). On those molecules ωB97M-V (7%) and CCSD(T) (5%) met our marks. The highest step of one atom's removal didn't predict the measured activation energies of eight whole etches of Si and SiO₂, and missed our mark. Three of those, all by halogens or their atoms, had a stage for which no path to a stable product was found, and the other five were off by 0.8 eV on average (about 80%). RPBE has no dispersion term, so can put a state that dispersion binds, as it does a large adsorbed molecule, far too high. The methods' agreement is therefore also counted without it."], "members": [{"member": "to *Ge (a back bond)", "note": "Its own record lists a doubt.", "r²SCAN+rVV10": -0.23, "HSE06-D3(BJ)": -0.18, "rev-vdW-DF2": -0.18, "RPBE": 0.05, "ωB97M-V": -0.21}, {"member": "to *SiH (a dimer bond)", "note": "Its own record lists a doubt.", "r²SCAN+rVV10": -0.24, "HSE06-D3(BJ)": -0.19, "rev-vdW-DF2": -0.2, "RPBE": 0.03, "ωB97M-V": -0.22}], "agreement": {"margin": 0.03, "all methods but RPBE": {"on_each_member's_sign": {"agree": 2, "disagree": 0}, "on_each_pair's_order": {"agree": 0, "disagree": 0, "too_close_to_tell": 1}}, "all methods": {"on_each_member's_sign": {"agree": 0, "disagree": 1, "too_close_to_tell": 1}, "on_each_pair's_order": {"agree": 0, "disagree": 0, "too_close_to_tell": 1}}, "HSE06-D3(BJ) against r²SCAN+rVV10": {"on_each_member's_sign": {"agree": 2, "disagree": 0}, "on_each_pair's_order": {"agree": 0, "disagree": 0, "too_close_to_tell": 1}, "mean_difference": 0.05, "mean_absolute_difference_as_percent_of_the_mean_size": 21.3, "mean_absolute_difference_in_changes_between_members_as_percent_of_their_mean_size": null}, "rev-vdW-DF2 against r²SCAN+rVV10": {"on_each_member's_sign": {"agree": 2, "disagree": 0}, "on_each_pair's_order": {"agree": 0, "disagree": 0, "too_close_to_tell": 1}, "mean_difference": 0.045, "mean_absolute_difference_as_percent_of_the_mean_size": 19.1, "mean_absolute_difference_in_changes_between_members_as_percent_of_their_mean_size": null}, "ωB97M-V against r²SCAN+rVV10": {"on_each_member's_sign": {"agree": 2, "disagree": 0}, "on_each_pair's_order": {"agree": 0, "disagree": 0, "too_close_to_tell": 1}, "mean_difference": 0.02, "mean_absolute_difference_as_percent_of_the_mean_size": 8.5, "mean_absolute_difference_in_changes_between_members_as_percent_of_their_mean_size": null}, "RPBE against r²SCAN+rVV10": {"on_each_member's_sign": {"agree": 0, "disagree": 1, "too_close_to_tell": 1}, "on_each_pair's_order": {"agree": 0, "disagree": 0, "too_close_to_tell": 1}, "mean_difference": 0.275, "mean_absolute_difference_as_percent_of_the_mean_size": 117.0, "mean_absolute_difference_in_changes_between_members_as_percent_of_their_mean_size": null}}}, {"quantity": "the reaction energy, in eV", "methods_and_checks": ["Plane-wave PAW DFT on slabs in the DFT code, with no zero-point terms. A learned potential proposed the structures, r²SCAN+rVV10 converged them, and any other method is a single point on those. Where 17 saddles from the same search were set against experiments, mostly for small molecules on silicon and metals, r²SCAN+rVV10's energy from the gas was off by 0.38 eV on average (70% of their mean size), and too low in 16. Against seven measured activation energies of eliminations from silanes, halodisilanes and germanes in the gas, r²SCAN+rVV10 with zero-point terms was off by 0.18 eV on average (8%), and missed our mark on the changes between like reactions (0.28 eV off, or about 100% of their mean size). On those molecules ωB97M-V (7%) and CCSD(T) (5%) met our marks. The highest step of one atom's removal didn't predict the measured activation energies of eight whole etches of Si and SiO₂, and missed our mark. Three of those, all by halogens or their atoms, had a stage for which no path to a stable product was found, and the other five were off by 0.8 eV on average (about 80%). RPBE has no dispersion term, so can put a state that dispersion binds, as it does a large adsorbed molecule, far too high. The methods' agreement is therefore also counted without it."], "members": [{"member": "to *Ge (a back bond)", "note": "Its own record lists a doubt. It's to the lowest product found. The path's own is +0.30 eV in r²SCAN+rVV10. ", "r²SCAN+rVV10": 0.11, "HSE06-D3(BJ)": 0.32, "rev-vdW-DF2": 0.16, "RPBE": 0.47, "ωB97M-V": 0.16}, {"member": "to *SiH (a dimer bond)", "note": "Its own record lists a doubt. It's to the lowest product found. The path's own is -0.50 eV in r²SCAN+rVV10. ", "r²SCAN+rVV10": -0.61, "HSE06-D3(BJ)": -0.42, "rev-vdW-DF2": -0.52, "RPBE": -0.14, "ωB97M-V": -0.64}], "agreement": {"margin": 0.03, "all methods but RPBE": {"on_each_member's_sign": {"agree": 2, "disagree": 0}, "on_each_pair's_order": {"agree": 1, "disagree": 0}}, "all methods": {"on_each_member's_sign": {"agree": 2, "disagree": 0}, "on_each_pair's_order": {"agree": 1, "disagree": 0}}, "HSE06-D3(BJ) against r²SCAN+rVV10": {"on_each_member's_sign": {"agree": 2, "disagree": 0}, "on_each_pair's_order": {"agree": 1, "disagree": 0}, "mean_difference": 0.2, "mean_absolute_difference_as_percent_of_the_mean_size": 55.6, "mean_absolute_difference_in_changes_between_members_as_percent_of_their_mean_size": 2.8}, "rev-vdW-DF2 against r²SCAN+rVV10": {"on_each_member's_sign": {"agree": 2, "disagree": 0}, "on_each_pair's_order": {"agree": 1, "disagree": 0}, "mean_difference": 0.07, "mean_absolute_difference_as_percent_of_the_mean_size": 19.4, "mean_absolute_difference_in_changes_between_members_as_percent_of_their_mean_size": 5.6}, "ωB97M-V against r²SCAN+rVV10": {"on_each_member's_sign": {"agree": 2, "disagree": 0}, "on_each_pair's_order": {"agree": 1, "disagree": 0}, "mean_difference": 0.01, "mean_absolute_difference_as_percent_of_the_mean_size": 11.1, "mean_absolute_difference_in_changes_between_members_as_percent_of_their_mean_size": 11.1}, "RPBE against r²SCAN+rVV10": {"on_each_member's_sign": {"agree": 2, "disagree": 0}, "on_each_pair's_order": {"agree": 1, "disagree": 0}, "mean_difference": 0.415, "mean_absolute_difference_as_percent_of_the_mean_size": 115.3, "mean_absolute_difference_in_changes_between_members_as_percent_of_their_mean_size": 15.3}}}]}